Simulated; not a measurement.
{"formula": "K2AtCl", "space_group": "R-3m", "property": "electric field gradients and quadrupole couplings", "method": {"name": "r²SCAN+rVV10", "program": "dft", "known_error": "In our tests on 74 crystals, 83 quadrupole couplings of various elements lay typically 10% from the measured ones, and within 25% four times in five, though small ones can be far off."}, "notes": ["The gradients are for atoms at rest. Vzz is the tensor's principal value of largest size. A coupling is the size of eQVzz/h, for the isotope's tabulated quadrupole moment Q (Stone, IAEA, INDC(NDS)-0833, 2021).", "Spin–orbit coupling is left out, which can move the gradients at and beside At. In our tests it moved some heavy elements' by next to nothing, and Bi's in Bi₂Se₃ by over half.", "We haven't compared a gradient at At with measurement, so the known error doesn't cover it.", "The remaining notes are on the crystal's structure and ground state.", "Nearly all the compounds of At from which the hull is built are copies of like elements' compounds, so a missing competing phase is likelier than usual.", "Spin–orbit coupling, left out unless a result names it, is strong in At. In our r²SCAN tests it raised four astatides' formation energies by 0.2 eV per At atom, lowered KAtF₄'s by as much, and narrowed the astatides' gaps by up to 0.9 eV.", "The gap in r²SCAN+rVV10 is typically 20 to 30% too narrow, by our tests.", "With spin–orbit coupling a gap in r²SCAN+rVV10 is usually too narrow, so it needn't be nearer the real one than the gap without."], "structure": {"cell": {"a": 4.722, "c": 23.387}, "sites": [["K", "6c", 0, 0, 0.2376], ["At", "3a", 0, 0, 0], ["Cl", "3b", 0, 0, 0.5]], "relaxed_in": "r²SCAN+rVV10", "starting_structure": "a guess, made by putting other elements into another crystal's structure, with its cell estimated from like compounds, by learned potentials and a fit to DFT's volumes"}, "values": {"sites": {"K": {"Vzz_1e21_V_per_m2": 0.156, "asymmetry": 0.0, "isotope": "39K", "quadrupole_coupling_size_MHz": 0.228, "highest_NQR_line_MHz": 0.114}, "At": {"Vzz_1e21_V_per_m2": 16.1, "asymmetry": 0.0}, "Cl": {"Vzz_1e21_V_per_m2": -1.44, "asymmetry": 0.0, "Vzz_axis": "along c", "isotope": "35Cl", "quadrupole_coupling_size_MHz": 2.84, "highest_NQR_line_MHz": 1.42}}}, "ground_state": {"method": "r²SCAN+rVV10", "program": "dft", "energy_above_hull_meV_per_atom": 26, "magnetic_order": "none"}, "notes_on_the_results": {"notes": ["By Löwdin's projections, Cl's p orbital along the axis of Vzz holds 1.95 electrons, and the two across it 1.93 each on average. These counts move charge from anions to cations, so they compare only between sites with like neighbours, and to about 0.03 electron. In our tests an imbalance of under 0.2 electron followed the gradient poorly."]}, "run_times": {"this_property": ["r²SCAN+rVV10 single point with electric field gradients (4 atoms, 256 k-points): 11 s on 4 vCPUs (Intel Xeon).", "r²SCAN+rVV10 single point (4 atoms, 256 k-points): 14 s on 4 vCPUs (Intel Xeon).", "Together these used 1.7 vCPU-minutes."]}}